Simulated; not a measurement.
{"formula": "CdSc2S4", "space_group": "Fd-3m", "property": "the band gap in LAK, TASK, mTASK or HLE17, semilocal stand-ins for a hybrid", "method": {"name": "a meta-GGA made for gaps, starting from the crystal as relaxed in r²SCAN", "program": "VASP 6.6.1", "settings": {"functional": "HLE17"}, "run_in": "HLE17", "in_general": "Each meta-GGA is self-consistent on the ground state's structure and magnetic order, without spin–orbit coupling. Against measured gaps, our mean signed errors for s–p semiconductors and for insulators over 4.5 eV were: TASK +0.1 and −0.5 eV, mTASK +0.4 and +0.5, LAK −0.2 and −2.4, HLE17 −0.3 and −1.7, and r²SCAN −0.6 and −2.5. All were low for oxides with empty d shells, and TASK averaged −0.7 in oxides and fluorides. VASP gives the levels, and our own scripts find the band edges. Any check in GPAW calls Libxc through a wrapper of our own for LAK and HLE17, and makes some of its PAW files afresh.", "caveats": ["HLE17's authors scaled its exchange and correlation empirically, partly to match semiconductors' measured band gaps, and this crystal may have been among those used."]}, "values": {"band_gap_in_HLE17_in_eV": 1.6, "excess_of_the_least_direct_gap_over_the_band_gap_in_HLE17_in_eV": 0}, "structure": {"origin_choice": 2, "cell": {"a": 10.774}, "sites": [["Cd", "8a", 0.125, 0.125, 0.125], ["Sc", "16d", 0.5, 0.5, 0.5], ["S", "32e", 0.2603, 0.2603, 0.2603]], "relaxed_in": "r²SCAN", "starting_structure": "a calculated one from the Materials Project"}, "notes_on_the_results": {"notes": ["Band gap in HLE17, by VASP, on the structure that r²SCAN gave: 1.60 eV, direct, at Γ.", "Band gap in r²SCAN itself, by our DFT code in the ground state: 1.36 eV, direct, at Γ."]}, "run_times": {"this_calculation": ["VASP, HLE17 ground state and band-edge search (14 atoms, 3×3×3 k-mesh): 3.7 min on 16 vCPUs (AMD EPYC)."]}}